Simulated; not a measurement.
{"formula": "TiCo", "space_group": "Pm-3m", "property": "the elastic constants, and the bulk, shear and Young's moduli", "method": {"name": "small strains, starting from the crystal as relaxed in PBE", "program": "our DFT code", "run_in": "PBE", "as_run": ["Our DFT code strained the relaxed crystal, in PBE."], "in_general": "The cell is strained slightly along each independent direction, its atoms are relaxed, and the elastic constants are read from the stresses, in the ground state's own method and magnetic order. The moduli are Hill's means for a dense polycrystal at 0 K. They say how a perfect crystal gives at first, and nothing of when it yields or breaks. Our DFT code, VASP or ABINIT gives the forces and stresses, and our own scripts fit the constants to them. Outside our DFT code they also relax the atoms, and they correct VASP's stress for its cutoff."}, "notes": ["Our DFT code strained the relaxed crystal, in PBE."], "values": {"bulk_modulus_in_GPa": 168, "shear_modulus_in_GPa": 68, "Young's_modulus_in_GPa": 180}, "structure": {"cell": {"a": 2.985}, "sites": [["Ti", "1a", 0, 0, 0], ["Co", "1b", 0.5, 0.5, 0.5]], "relaxed_in": "PBE", "starting_structure": "a calculated one from the Materials Project"}, "notes_on_the_results": {"notes": ["Elastic constants in GPa (atoms relaxed under strains of about 2%): C₁₁ = 259, C₁₂ = 122, C₄₄ = 68.2.", "A polycrystal, by Hill's mean: bulk modulus 168 GPa, shear modulus 68.3 GPa, Young's modulus 180 GPa, Poisson's ratio 0.32."]}, "run_times": {"this_calculation": ["Our DFT code, PBE relaxation in a fixed cell for the elastic constants, 2 runs (2 atoms, 27×27×27 k-mesh, spin-polarised, 1 step): 47 to 49 s each on 16 vCPUs (Intel Xeon).", "Our DFT code, PBE relaxation in a fixed cell for the elastic constants (2 atoms, 27×27×27 k-mesh, spin-polarised, 1 step): 27 s on 4 vCPUs (Intel Xeon).", "Together these used 27 vCPU-minutes."]}}